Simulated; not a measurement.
{"material": "amorphous Si₉₄Zr₆ oxide", "nominal_atomic_percent": {"O": 66.67, "Si": 31.33, "Zr": 2.0}, "how_its_cells_were_made": "The learned potential PET-MAD-S 1.6 cooled 6 melts of about 99 atoms (starting temperature 4200 to 4500 K) at 92 to 99 K/ps, with its pressure corrected to DFT's, to 45% of their starting temperature, and then to 300 K in a few ps. VASP, in r²SCAN+rVV10 without spin, then relaxed each glass's atoms and volume at 0 K. Springs kept the hot anions from pairing. So fast a quench leaves more disorder than a real glass has, and the composition may really crystallise or unmix.", "cell": "Number 4 of 6. One cell's values scatter about the glass's.", "atoms_in_the_cell": {"O": 66, "Si": 31, "Zr": 2}, "structure": {"method": "A learned potential's quench, last relaxed in r²SCAN+rVV10 by our DFT code.", "cubic_cell_side_angstrom": 11.655, "positions_angstrom": {"O": [[9.49, 9.14, 9.24], [0.08, 5.5, 9.8], [9.94, 5.05, 5.44], [5.35, 1.62, 0.88], [9.49, 7.6, 5.55], [6.99, 7.04, 3.82], [7.9, 5.89, 6.83], [5.39, 9.16, 10.52], [2.0, 4.27, 11.25], [0.38, 9.11, 11.31], [10.37, 6.44, 7.67], [8.21, 9.23, 2.4], [7.4, 4.72, 11.42], [9.99, 11.07, 1.86], [2.82, 9.28, 10.29], [2.53, 9.28, 7.28], [0.89, 8.14, 8.97], [7.6, 4.99, 2.3], [11.62, 8.9, 6.61], [7.75, 2.54, 1.25], [5.77, 4.39, 6.42], [7.23, 1.01, 10.8], [9.08, 9.83, 6.76], [8.4, 11.34, 3.89], [11.58, 3.11, 4.94], [9.07, 5.79, 9.81], [2.93, 6.81, 6.57], [8.12, 3.26, 6.97], [4.61, 7.84, 8.35], [10.31, 1.75, 6.84], [9.76, 0.05, 10.63], [0.55, 3.18, 1.47], [7.35, 11.58, 1.48], [0.14, 5.68, 0.77], [11.4, 0.61, 4.59], [7.19, 0.63, 6.08], [4.67, 8.67, 5.85], [9.74, 4.13, 1.11], [6.45, 7.5, 1.57], [3.15, 4.21, 6.27], [11.25, 5.0, 3.19], [1.96, 6.89, 11.02], [8.93, 2.0, 9.12], [6.42, 1.5, 4.04], [10.56, 9.57, 4.4], [6.59, 6.89, 9.99], [5.04, 5.52, 2.45], [0.45, 10.62, 8.55], [7.0, 8.89, 8.33], [1.4, 10.32, 2.3], [9.14, 2.04, 4.57], [4.55, 3.62, 4.17], [3.39, 9.6, 3.75], [3.63, 0.06, 2.15], [6.87, 4.59, 8.85], [7.99, 11.24, 8.72], [0.88, 5.48, 5.53], [10.33, 3.95, 8.3], [5.96, 9.47, 3.62], [2.73, 1.89, 0.49], [4.84, 11.22, 5.24], [4.75, 1.99, 6.18], [2.96, 3.99, 2.08], [3.04, 5.73, 4.12], [3.69, 9.33, 1.09], [4.07, 11.4, 11.22]], "Si": [[10.63, 1.85, 5.24], [8.47, 10.82, 2.35], [2.49, 5.57, 5.65], [9.41, 6.24, 6.38], [10.19, 9.02, 5.87], [1.52, 8.34, 10.46], [3.95, 0.85, 0.76], [11.35, 4.69, 4.76], [4.55, 3.55, 5.79], [3.88, 4.7, 3.18], [4.05, 9.78, 11.2], [6.92, 8.41, 2.88], [7.14, 4.52, 7.25], [6.92, 1.28, 0.7], [2.08, 3.31, 0.91], [1.04, 5.57, 11.09], [9.42, 2.72, 7.79], [11.21, 4.47, 1.67], [8.47, 0.64, 9.84], [5.9, 8.19, 9.3], [7.48, 5.53, 10.02], [8.37, 9.75, 8.23], [7.89, 1.02, 4.63], [6.5, 6.14, 2.51], [3.7, 8.15, 7.04], [8.13, 4.09, 1.07], [4.73, 9.73, 4.64], [0.99, 9.28, 7.79], [10.39, 5.43, 8.94], [3.01, 10.21, 2.3], [5.69, 0.91, 5.42]], "Zr": [[10.9, 10.2, 10.08], [11.39, 10.85, 3.23]]}}, "density": {"method": "The volume that VASP's r²SCAN+rVV10 gave after the learned potential's quench.", "known_error": "It was 4% from the measured density (root mean square) in 45 oxide glasses and dense films.", "g_per_cm3": 2.21}, "thermal_conductivity": {"method": "Calculated by the harmonic theory of Allen and Feldman, in r²SCAN+rVV10 without spin, by our plane-wave PAW DFT code. That relaxed the cell's atoms again at its volume, to 0.003 eV/Å, and found its force constants by perturbation theory, at 500 eV and Γ. They were interpolated to 4×4×4 wavevectors, with the long-ranged forces of the Born charges. A mode's diffusivity sums its couplings to the others by the heat flux, and we gave that sum's delta function a Gaussian's standard deviation of 1.5 meV, which is four spacings of the lower half of the modes. The modes have Bose–Einstein statistics, and the structure is frozen at every temperature. Anharmonicity, the long free paths of sound waves, any electrons' heat and a film's interfaces are left out.", "known_error": "It usually reads low, and it failed its check on films. For about 55 bulk oxide glasses at room temperature, it gave a median 0.8 of the measured value, and 0.65 to 1.1 for eight in ten. About a quarter of those were measured as diffusivities, which we multiplied by our own heat capacities. For 19 oxide and nitride films the median was 0.8 too, but that range was 0.5 to 1.6, and it predicted the changes between one laboratory's films no better than assuming none. In–Zn and In–Ga–Zn oxides read 0.45 to 0.75, and no oxide of Hf or Zr could be checked. Other temperatures are nearly unchecked, and the cold values can be much lower still, as Si₃N₄'s was at 100 K.", "at_300_k_w_per_m_k": 0.863, "along_x_y_and_z_at_300_k_w_per_m_k": [0.89, 0.911, 0.787], "by_temperature_w_per_m_k": {"100 K": 0.456, "150 K": 0.616, "200 K": 0.725, "250 K": 0.804, "300 K": 0.863, "400 K": 0.944, "500 K": 0.996, "600 K": 1.03}}, "dielectric_response": {"method": "Perturbation theory in r²SCAN+rVV10 by our DFT code, on a shifted 2×2×2 mesh, with the ions' part from the harmonic modes at Γ. One soft mode can dominate that part in a cell.", "known_error": "These weren't themselves checked against measurements. In 356 oxide cells both constants were a median 2% above those of a method in VASP, whose static constant erred by about 25% against measured oxides. That one was 1.6 to 1.8 times too high for five of nine films with much La or Zr, and only 0.4 to 0.6 of the four highest measured constants, those of Nb₂O₅, SrTa₂O₆, LaLuO₃ and a bismuth borate.", "electronic_dielectric_constant": 2.13, "static_dielectric_constant": 3.78, "mean_born_charges_e": {"O": -1.61, "Si": 3.18, "Zr": 3.74}}, "run_times": ["r²SCAN+rVV10 relaxation, perturbation theory with a field and Allen–Feldman sums in our DFT code (99 atoms): 445 s on 16 vCPUs (AMD EPYC)."]}